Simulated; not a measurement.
{"material": "NbZn₃ on GaN(0001)", "family": "contacts to nitride semiconductors", "design": {"semiconductor": "GaN", "face": "(0001)", "contact": "NbZn3"}, "name": "NbZn₃ on GaN(0001)", "semiconductor": "GaN", "semiconductor_face": "(0001)", "contact": "NbZn3", "contact_structure": "relaxed from COD 2310977", "contact_space_group": "Pm-3m", "spin": "none, so any magnetic order is left out", "terminating_element": null, "segregated_element": null, "method": "Periodic cells of alternating semiconductor and contact, each with two interfaces and its own orientation of the contact, which takes the strain. The learned potential PET-MAD chose each cell's endings and arrangement. Our DFT code then relaxed all but the semiconductor's middle in r²SCAN (PAW, 480 eV). A barrier joins r²SCAN's Fermi level to the bulk's HSE06 band edges through the electrostatic potential in that middle, with spin–orbit coupling in the valence edge. It is the named face's, and the interface energy is the mean of that face's and the opposite one's. The interface energy is against the bulk semiconductor and the strained contact, whose strain energy is the learned potential's, at the chemical potentials given, which are in the middle of any range that is left free, and against the pure element for any added atoms. That with no reservoir has each cell at the potentials that favour it least, of those that the two crystals allow. A relaxation has settled once its forces are under 0.12 eV/Å and the next step promises under 0.03 eV, or once they are under 0.35 eV/Å and two steps have gained under 0.03 eV.", "check_against_measurements": {"summary": "This method failed its comparison with measurements on such contacts. Against published electron barriers of 13 contacts on GaN and AlN, it was 1.16 eV off (root mean square), though studies of n-type and p-type layers differ by more than that among themselves. Within one study, the difference between two contacts was 1.00 eV off, which is worse than the 0.42 eV of predicting none. AlGaN₂, BN, most compounds and interface energies are unchecked. That comparison came before the search was made to favour stoichiometric faces, and a rerun of most of its cases was still worse than predicting none. The calculated gaps of GaN and AlN are 3.15 and 5.61 eV, against a measured 3.43 (Liu et al., MRS Proceedings) and 6.02 (Physical Review B 82, 075208, 2010). So these values are this method's, and aren't known to be a real contact's.", "properties": {}}, "notes": ["with one cell, the barrier is that of the arrangement found, and another search could give a different one", "on this polar face the barrier is rough, as the potential's slope in the semiconductor's middle is followed in a straight line to the face", "every interface is clean and at 0 K; the search lets the outer 3 to 4 Å of each crystal mix, which for a reactive metal can take up most or all of the contact, as that may be only 11 Å thick", "the search is short and can miss the lowest arrangement, and the barriers have no image lowering or band bending", "the k-mesh is shifted to leave out the zone's centre, so states at a band's very edge aren't sampled; a negative barrier means that the Fermi level lies in the band, and its size is rough", "VASP supplied the band edges' small steps from the k-mesh to the true extrema, and the spin–orbit shift", "in choosing the cells, any more or less N than a stoichiometric face has was priced at whichever end of the semiconductor's range of chemical potentials favours it least", "the search could add or remove outer atoms, so the element that meets the contact needn't be the one that usually ends this face"], "electron_barrier_eV": 1.14, "hole_barrier_eV": 2.01, "hse06_band_gap_eV": 3.15, "interface_energy_J_per_m2": 1.11, "interface_energy_with_no_reservoir_J_per_m2": 1.23, "values_are": "means over the cells", "cells_without_a_result": 0, "barrier_standard_error_eV": 0.27, "barrier_standard_error_is": "from the 0.27 eV by which such a contact's cells usually scatter", "chemical_potentials_against_the_elements_eV": {"Ga": -0.65, "N": -0.65, "Nb": -0.41, "Zn": -0.14}, "cells": [{"contact_face": "(111)", "contact_strains_percent": [0.1, 0.1], "area_angstrom2": 26.4, "formula": "Ga24N24Nb5Zn18", "electron_barrier_eV": 1.14, "hole_barrier_eV": 2.01, "interface_energy_J_per_m2": 1.11, "rough_electron_barrier_at_the_opposite_face_eV": 1.76, "k_mesh": [6, 6, 1], "largest_force_eV_per_angstrom": 0.109, "relaxation_settled": true, "thickest_mixed_layer_angstrom": 0.0, "contact_atoms": 23, "contact_atoms_over_3.6_angstrom_from_the_semiconductors": 16, "structure_from_the_learned_potential": {"lattice_angstrom": [[0.0, 5.523, 0.0], [-4.783, -2.761, 0.0], [1.588, 0.926, 34.212]], "species": ["Nb", "Zn", "Zn", "Zn", "Zn", "Zn", "Zn", "N", "N", "N", "Ga", "Ga", "Ga", "N", "N", "N", "Ga", "Ga", "Ga", "N", "N", "N", "Ga", "Ga", "Ga", "N", "N", "N", "Ga", "Ga", "Ga", "N", "N", "N", "Ga", "Ga", "Ga", "N", "N", "N", "Ga", "Ga", "Ga", "N", "N", "N", "Ga", "Ga", "Ga", "N", "N", "Ga", "Ga", "Ga", "N", "Nb", "Zn", "Zn", "Zn", "Zn", "Zn", "Zn", "Nb", "Zn", "Zn", "Nb", "Zn", "Zn", "Zn", "Nb", "Zn"], "cartesian_positions_angstrom": [[0.001, 3.678, -14.782], [-4.778, -1.819, -14.76], [-2.366, -0.475, -14.758], [-2.411, 2.284, -14.756], [-0.018, 5.211, -12.595], [-3.443, 0.169, -12.593], [-1.318, 2.894, -12.594], [0.001, 0.007, -10.683], [-1.595, 2.757, -10.681], [-3.178, -0.0, -10.681], [-3.181, 1.846, -10.049], [-1.594, -0.918, -10.049], [-4.777, -0.924, -10.049], [-3.185, 1.842, -8.1], [-1.593, 4.604, -8.1], [-4.78, -0.921, -8.101], [-1.591, 2.763, -7.46], [-3.187, 0.002, -7.46], [0.002, 5.523, -7.46], [-3.188, -0.001, -5.509], [0.002, 0.0, -5.509], [-1.594, 2.762, -5.509], [0.001, 1.842, -4.869], [-1.592, -0.919, -4.869], [-3.186, 1.841, -4.869], [0.0, 1.841, -2.917], [-1.594, -0.92, -2.917], [-3.188, 1.841, -2.917], [-3.188, 0.0, -2.277], [0.0, 0.0, -2.277], [-1.594, 2.761, -2.277], [-3.188, 0.0, -0.32], [0.0, 0.0, -0.32], [-1.594, 2.761, -0.32], [0.0, 1.841, 0.32], [-1.594, -0.92, 0.32], [-3.188, 1.841, 0.32], [0.0, 1.841, 2.277], [-1.594, -0.92, 2.277], [-3.188, 1.841, 2.277], [-3.188, 0.0, 2.917], [0.0, 0.0, 2.917], [-1.594, 2.761, 2.917], [-3.18, -0.004, 4.88], [-0.008, -0.007, 4.88], [-1.598, 2.769, 4.88], [-0.001, 1.841, 5.489], [-1.595, -0.921, 5.522], [-3.19, 1.84, 5.499], [-0.004, 1.841, 7.42], [-3.192, 1.84, 7.444], [-1.59, 2.728, 8.129], [-4.764, -2.737, 8.126], [-3.225, 0.006, 8.126], [-1.598, -0.921, 7.554], [-1.595, -0.923, 10.369], [-3.998, -2.32, 10.499], [-1.599, 1.859, 10.503], [-3.963, 0.459, 10.501], [-0.806, 0.451, 12.682], [-3.174, -0.929, 12.683], [-0.796, 3.231, 12.683], [-3.188, 1.839, 12.745], [-2.387, 3.228, 14.954], [-2.386, 0.45, 14.955], [-0.002, 1.839, 14.92], [-0.005, 4.6, 14.956], [-3.994, 0.449, 17.181], [-3.993, -2.29, 17.182], [-1.596, -0.92, 17.2], [-1.579, 1.84, 17.184]]}, "structure_relaxed_in_r2scan": {"lattice_angstrom": [[0.0, 5.523, 0.0], [-4.783, -2.761, 0.0], [1.594, 0.929, 34.219]], "species": ["Nb", "Zn", "Zn", "Zn", "Zn", "Zn", "Zn", "N", "N", "N", "Ga", "Ga", "Ga", "N", "N", "N", "Ga", "Ga", "Ga", "N", "N", "N", "Ga", "Ga", "Ga", "N", "N", "N", "Ga", "Ga", "Ga", "N", "N", "N", "Ga", "Ga", "Ga", "N", "N", "N", "Ga", "Ga", "Ga", "N", "N", "N", "Ga", "Ga", "Ga", "N", "N", "Ga", "Ga", "Ga", "N", "Nb", "Zn", "Zn", "Zn", "Zn", "Zn", "Zn", "Nb", "Zn", "Zn", "Nb", "Zn", "Zn", "Zn", "Nb", "Zn"], "cartesian_positions_angstrom": [[0.003, 3.68, -14.784], [-4.784, -1.812, -14.736], [-2.357, -0.471, -14.74], [-2.418, 2.28, -14.734], [-0.037, 5.214, -12.592], [-3.433, 0.189, -12.592], [-1.303, 2.88, -12.592], [0.001, 0.003, -10.678], [-1.592, 2.757, -10.678], [-3.18, 0.001, -10.678], [-3.18, 1.846, -10.054], [-1.597, -0.918, -10.054], [-4.777, -0.927, -10.054], [-3.185, 1.842, -8.093], [-1.593, 4.602, -8.093], [-4.779, -0.921, -8.093], [-1.591, 2.762, -7.464], [-3.186, 0.001, -7.464], [0.002, 5.522, -7.464], [-3.187, 0.0, -5.505], [0.001, 0.0, -5.505], [-1.593, 2.761, -5.505], [0.001, 1.841, -4.875], [-1.593, -0.92, -4.875], [-3.187, 1.841, -4.875], [0.0, 1.841, -2.917], [-1.594, -0.92, -2.917], [-3.188, 1.841, -2.917], [-3.188, 0.0, -2.277], [0.0, 0.0, -2.277], [-1.594, 2.761, -2.277], [-3.188, 0.0, -0.32], [0.0, 0.0, -0.32], [-1.594, 2.761, -0.32], [0.0, 1.841, 0.32], [-1.594, -0.92, 0.32], [-3.188, 1.841, 0.32], [0.0, 1.841, 2.277], [-1.594, -0.92, 2.277], [-3.188, 1.841, 2.277], [-3.188, 0.0, 2.917], [0.0, 0.0, 2.917], [-1.594, 2.761, 2.917], [-3.18, -0.003, 4.871], [-0.008, -0.007, 4.871], [-1.598, 2.77, 4.871], [-0.001, 1.84, 5.495], [-1.595, -0.921, 5.524], [-3.19, 1.84, 5.508], [-0.002, 1.84, 7.414], [-3.19, 1.84, 7.442], [-1.586, 2.73, 8.141], [-4.763, -2.737, 8.14], [-3.222, 0.004, 8.14], [-1.596, -0.922, 7.536], [-1.595, -0.921, 10.356], [-4.008, -2.32, 10.495], [-1.598, 1.87, 10.497], [-3.961, 0.439, 10.499], [-0.793, 0.458, 12.668], [-3.182, -0.92, 12.676], [-0.806, 3.222, 12.676], [-3.191, 1.838, 12.746], [-2.39, 3.221, 14.96], [-2.389, 0.45, 14.954], [-0.002, 1.838, 14.933], [-0.012, 4.603, 14.955], [-3.992, 0.454, 17.193], [-3.988, -2.29, 17.192], [-1.595, -0.917, 17.202], [-1.585, 1.843, 17.193]]}}], "notes_on_the_results": {"notes": ["the search could add or remove atoms at the chemical potentials given, as if from a reservoir, and the interface energy includes what that gained; had the two crystals been their only source, with pure elements left over, the same cells would give 1.23 J/m², or less if those elements reacted in turn"]}, "run_times": ["structure search with the learned potential PET-MAD, 2 runs (71 to 138 atoms): 274 to 1,054 s each on 16 vCPUs (AMD EPYC, Intel Xeon).", "r²SCAN relaxation in our DFT code (71 atoms): 86 s on 16 vCPUs (Intel Xeon).", "r²SCAN single point in our DFT code (71 atoms): 202 s on 16 vCPUs (AMD EPYC)."]}